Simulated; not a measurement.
{"formula": "Ca3Au4", "space_group": "R-3", "property": "surface energy and work function", "of": {"face": "(1 1 -2 0)", "termination": "half a plane of Au, with Ca at 0.89 Å beneath it as cut"}, "method": {"name": "r²SCAN on a slab", "program": "dft", "known_error": "In our r²SCAN tests, work functions were 0.2 eV too low on average and up to 0.7 (37 faces of 16 crystals), and five elements' mean surface energies within 21% of measurement; compounds' are untested."}, "notes": ["The surface stress is rough: in our test on one face of a metal, it went from 0.8 to 1.9 N/m with the mesh and the thickness.", "The cut leaves half of one plane on each side, and a face that ends in a whole plane can have very different values.", "The cut breaks 25.5 Ca–Au (2.94 to 3.38 Å), 12.7 Au–Au (2.94 to 3.02 Å) and 4.2 Ca–Ca (3.57 Å) bonds per nm², for the two new faces together.", "The slab is bare and stoichiometric. A learned potential (PET-OMat) chose its cut and starting positions, from which r²SCAN relaxed it. A reconstruction may have been missed, and no other thickness was tried.", "The values leave out spin–orbit coupling."], "structure": {"cell": {"a": 13.765, "c": 5.932}, "sites": [["Ca", "18f", 0.0456, 0.2089, 0.2373], ["Au", "3a", 0, 0, 0], ["Au", "3b", 0, 0, 0.5], ["Au", "18f", 0.0544, 0.444, 0.39]], "relaxed_in": "r²SCAN", "starting_structure": "a calculated one from the Materials Project", "slab": {"atoms": 28, "thickness_A": 13.8, "surface_cell": {"a": 5.93, "b": 8.19, "gamma": 76.0}}}, "values": {"surface_energy_J_per_m2": 0.8, "work_function_eV": 3.4, "tensile_surface_stress_averaged_over_directions_N_per_m": 0.3, "outer_atoms_move_out_from_slab_middle_A": {"Au": -0.31}}, "ground_state": {"method": "r²SCAN", "program": "dft", "energy_above_hull_meV_per_atom": 2, "magnetic_order": "none"}, "notes_on_the_results": {"notes": ["Another cut of this face gives 0.79 J/m², as the mean of its two sides."]}, "run_times": {"this_property": ["The learned potential PET-OMat, first guess at the structure, which DFT may not use (14 atoms): 10 s on 4 vCPUs (Intel Xeon).", "The learned potential PET-OMat, screening and relaxations of candidate slabs, 3 runs (at most 112 atoms): from 97 s (1 face) to 6.8 min (13 faces) on 16 vCPUs, summing to 10 min.", "r²SCAN relaxation in a fixed cell, 5 runs (cell with vacuum): from 64 s (28 atoms, 35 k-points, 5 steps) to 2.4 min (56 atoms, 15 k-points, 5 steps) on 16 vCPUs (AMD EPYC), summing to 8.4 min.", "r²SCAN single point, 9 runs: from 48 s (14 atoms, 637 k-points) to 2.6 min (28 atoms, 364 k-points) on 16 vCPUs (AMD EPYC), summing to 15 min.", "Together these used 9.1 vCPU-hours.", "These runs were for 5 cuts of its faces together."]}}